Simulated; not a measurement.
{"material": "amorphous SiO₂/largely crystalline HfO₂ with an oxide layer of 75% Tc and 25% Zr", "family": "dipole layers between amorphous silica and largely crystalline hafnia", "design": {"dopant": "Tc", "codopant": "Zr", "share": 25}, "added_cations_1e14_per_cm2": {"Tc": 5.44, "Zr": 1.81}, "method": "Learned potentials made this structure. NEP89 quenched the two films, and PET-MAD relaxed them, and then, with every mass set to 25 u, melted the middle of the stack at 5000 K, held it at 3200 K for 4.5 ps, cooled it to 1400 K in 9 ps and then to 100 K, and relaxed it. r²SCAN at 500 eV (PAW, Γ point, dipole correction) then relaxed it for up to 12 steps, towards 0.12 eV/Å. Atoms tagged 0 stayed where the potentials put them, and those tagged 2 moved as one body. The undoped stacks' and crystalline oxides' values were calculated beforehand in the DFT code, with the same PAW files. A threshold shift is the vacuum step of a blank, which is the same stack with a layer of HfO₂, less this stack's. In trials with Tc alone, no chain of bonds joined the silica to the hafnia in 8 of 11 cells. The shift of such a cell is that of two separate faces with the oxide between them, and not of a bonded gate stack.", "check_against_measurements": "This method missed its check: for six elements, differences between mean shifts were 0.32 V off, where 0.25 was allowed and predicting no change gives 0.44. That supports a large change's direction, and not its size. The other quantities are unchecked. No measured shift was compared for Tc. No measured shift was compared for Zr.", "limits": "There is no silicon channel, gate metal or fixed charge, and the layer was put at the interface by hand. The potentials have no explicit long-range electrostatics. PET-MAD's energies favour large dipoles more than r²SCAN's do, so it probably exaggerates differences between layers. The slab's free faces can set its gap. The melt's height is fixed by an assumed volume for each oxide, which the added thickness mostly repeats.", "note": "This is one small glass. Its step scatters from glass to glass by 0.6 to 1.2 V, depending on the layer, so only the mean of many is a prediction. A state's shares are as the DFT code divides it among the atoms, and another division would give other shares.", "zero_of_the_shifts": "The blank only adds HfO₂ to HfO₂, which should shift nothing, yet its vacuum step lies 0.26 ± 0.05 V from that of the stack with no layer, for an unknown cause. So the zero of these shifts is unsure by about that much, and those from the blank were mostly more negative than the measured ones. This layer's mean shift is negative from the blank and positive from the stack with no layer, so the calculation doesn't show which way it moves a threshold.", "r2SCAN": {"vacuum_step_hafnia_less_silica_eV": -1.584, "slab_gap_eV": 2.126, "highest_filled_state_shares": {"Si": 0.0, "O": 0.95, "Hf": 0.04, "Tc": 0.0, "Zr": 0.0}, "lowest_empty_state_shares": {"Si": 0.0, "O": 0.5, "Hf": 0.02, "Tc": 0.48, "Zr": 0.0}, "threshold_shift_V": 0.076, "largest_force_left_eV_per_angstrom": 0.337, "dopants": {"Tc": {"effective_coordination_number": 3.96, "oxygen_bond_angstrom": 1.722, "share_of_its_oxygens_on_Si": 0.04, "share_of_its_oxygens_on_Hf": 0.36}, "Zr": {"effective_coordination_number": 6.01, "oxygen_bond_angstrom": 2.144, "share_of_its_oxygens_on_Si": 0.08, "share_of_its_oxygens_on_Hf": 0.75}}, "Si_O_Si_bridges": 47, "oxygens_on_one_Si": 2, "O_O_bonds": 0}, "structure_from_the_learned_potentials": {"cell_angstrom": [10.5, 10.5, 32.0], "elements": "Si O O O O O O Si O Si O O Si O Si Si O O O O O O O Si O Si Si Si O Si O O Si O Si O O O Si Si O O O O O O Si Si O O O O O O Si Si O O O O O Si Si O O O O Si O Si O Si O Hf Hf O Hf Hf Hf O O Hf Hf O O Hf Hf O Hf O O O O O O O Hf O Hf Hf O O O Hf O O O O O O Hf O O Hf O O O Hf O O O Hf O O O Hf O Hf O O O O O O O Hf Hf O Hf Hf O O O O O O O O O O O O O O Tc O Zr O O Zr O Tc O O Tc O O O O Tc O O O Tc O Tc O", "tags": "000101010101000101100110101010011100000101101001111000110010110010111110122221212221221211212122211112212211221111111222222112211121212112212111111111111111111111111111111111111", "positions_angstrom": [[4.192, 7.309, 6.448], [10.113, 2.678, 7.124], [5.676, 0.878, 5.326], [4.502, 4.47, 12.296], [7.445, 2.252, 6.832], [4.26, 7.148, 12.367], [2.158, 2.069, 6.603], [5.438, 8.192, 11.938], [2.629, 6.923, 6.221], [1.283, 2.831, 13.828], [1.363, 6.406, 8.549], [2.577, 5.666, 10.9], [7.486, 5.762, 8.783], [6.693, 7.176, 8.67], [5.198, 10.013, 6.145], [8.265, 0.348, 9.986], [8.448, 8.192, 6.582], [7.757, 5.612, 10.373], [9.175, 7.866, 11.43], [10.499, 6.681, 6.181], [5.989, 3.708, 5.458], [3.358, 2.844, 10.695], [1.158, 7.875, 10.576], [3.377, 1.341, 7.398], [0.601, 9.63, 12.401], [1.363, 6.176, 6.921], [0.23, 0.653, 11.94], [5.959, 2.256, 6.209], [5.45, 9.657, 12.62], [1.162, 3.162, 7.284], [6.44, 9.789, 7.167], [8.836, 5.59, 12.711], [1.304, 6.312, 10.146], [9.297, 0.41, 11.224], [8.837, 1.728, 7.429], [5.156, 6.067, 6.089], [8.263, 9.516, 8.985], [6.666, 4.734, 7.829], [5.213, 7.354, 9.286], [10.458, 5.469, 12.516], [4.788, 8.552, 5.542], [5.117, 1.823, 12.334], [4.931, 5.97, 10.09], [4.737, 2.256, 7.309], [6.822, 0.51, 10.74], [1.644, 3.34, 8.84], [6.424, 5.077, 6.235], [6.136, 0.58, 12.206], [7.443, 8.973, 20.314], [2.791, 2.637, 13.244], [0.648, 4.197, 13.195], [8.926, 6.031, 8.099], [8.643, 1.626, 9.037], [3.774, 10.405, 6.815], [3.953, 2.938, 12.184], [8.134, 6.602, 11.635], [4.245, 7.67, 8.046], [7.83, 5.786, 5.734], [5.196, 8.546, 10.362], [1.404, 4.589, 6.598], [0.587, 6.935, 12.946], [0.235, 8.139, 11.884], [8.938, 6.659, 6.589], [8.978, 0.225, 6.817], [0.336, 1.591, 13.266], [2.813, 1.052, 8.896], [0.123, 5.427, 10.857], [2.178, 2.17, 9.86], [1.137, 1.398, 10.814], [4.066, 5.792, 11.465], [6.802, 7.348, 12.174], [8.029, 9.513, 7.374], [0.66, 1.278, 19.426], [9.486, 1.54, 26.247], [4.238, 9.374, 25.146], [0.739, 7.935, 26.67], [5.986, 1.538, 26.248], [4.251, 7.929, 20.567], [9.486, 6.79, 26.246], [5.006, 9.899, 20.46], [2.488, 8.257, 24.854], [7.735, 9.376, 25.149], [2.487, 6.786, 26.243], [1.546, 9.089, 17.796], [0.733, 5.494, 26.613], [0.737, 4.123, 25.144], [9.424, 5.093, 22.562], [7.732, 5.496, 26.619], [2.229, 0.192, 22.507], [6.768, 4.456, 20.915], [7.738, 2.689, 26.673], [0.681, 9.398, 23.038], [5.987, 3.009, 24.858], [1.618, 6.386, 17.796], [7.738, 7.938, 26.674], [4.236, 7.935, 26.672], [7.735, 4.126, 25.147], [10.37, 8.724, 15.487], [9.715, 8.133, 22.073], [0.622, 9.774, 19.545], [5.224, 6.07, 20.46], [2.487, 3.006, 24.852], [4.234, 2.686, 26.672], [6.054, 9.841, 22.299], [7.732, 0.247, 26.622], [9.475, 0.287, 24.662], [4.153, 9.937, 23.002], [9.71, 10.025, 21.026], [0.739, 2.685, 26.671], [2.482, 0.282, 24.661], [2.34, 5.604, 22.519], [8.018, 9.425, 23.013], [0.379, 0.764, 16.593], [3.818, 1.034, 19.81], [6.556, 9.259, 17.749], [2.991, 4.291, 17.308], [9.195, 2.418, 21.296], [0.737, 9.373, 25.145], [9.485, 8.261, 24.858], [5.982, 0.286, 24.662], [0.733, 0.244, 26.614], [4.236, 4.124, 25.145], [2.483, 5.532, 24.66], [5.352, 2.186, 20.0], [5.677, 7.811, 22.118], [5.987, 6.787, 26.246], [5.981, 5.535, 24.66], [6.115, 5.737, 22.45], [2.889, 7.317, 21.743], [8.246, 6.726, 22.19], [4.237, 0.244, 26.617], [9.799, 4.738, 20.645], [5.988, 8.26, 24.858], [4.283, 4.885, 22.902], [9.474, 5.536, 24.661], [7.239, 2.511, 20.456], [9.22, 0.748, 22.52], [9.486, 3.011, 24.858], [2.487, 1.537, 26.245], [0.506, 5.808, 19.502], [4.236, 5.493, 26.616], [7.691, 0.988, 19.054], [7.63, 4.332, 23.119], [0.758, 4.125, 22.975], [9.566, 3.351, 16.691], [5.16, 5.245, 17.96], [5.414, 0.326, 15.538], [6.587, 2.774, 15.448], [1.924, 4.843, 20.715], [0.393, 6.627, 22.636], [10.206, 5.664, 15.326], [2.747, 1.847, 21.273], [0.635, 1.455, 22.512], [7.261, 0.846, 13.381], [1.032, 9.697, 16.198], [0.112, 7.742, 20.21], [1.434, 2.504, 17.407], [2.337, 9.849, 15.164], [8.072, 0.571, 16.159], [0.737, 2.892, 20.826], [7.136, 1.088, 21.941], [3.29, 6.003, 17.432], [1.438, 2.883, 15.415], [7.363, 3.868, 18.719], [6.832, 1.139, 15.163], [2.386, 9.81, 20.569], [9.34, 9.353, 18.266], [3.026, 1.491, 18.075], [7.356, 6.633, 18.871], [6.409, 5.298, 19.164], [3.817, 7.272, 18.681], [3.582, 6.599, 15.906], [0.818, 3.764, 18.802], [9.2, 5.021, 16.512], [7.594, 5.299, 16.085], [7.741, 9.758, 18.819], [9.57, 5.868, 18.029]]}, "structure_after_r2SCAN": {"cell_angstrom": [10.5, 10.5, 32.0], "elements": "Si O O O O O O Si O Si O O Si O Si Si O O O O O O O Si O Si Si Si O Si O O Si O Si O O O Si Si O O O O O O Si Si O O O O O O Si Si O O O O O Si Si O O O O Si O Si O Si O Hf Hf O Hf Hf Hf O O Hf Hf O O Hf Hf O Hf O O O O O O O Hf O Hf Hf O O O Hf O O O O O O Hf O O Hf O O O Hf O O O Hf O O O Hf O Hf O O O O O O O Hf Hf O Hf Hf O O O O O O O O O O O O O O Tc O Zr O O Zr O Tc O O Tc O O O O Tc O O O Tc O Tc O", "tags": "000101010101000101100110101010011100000101101001111000110010110010111110122221212221221211212122211112212211221111111222222112211121212112212111111111111111111111111111111111111", "positions_angstrom": [[4.192, 7.309, 6.448], [10.113, 2.678, 7.124], [5.676, 0.878, 5.326], [4.437, 4.47, 12.315], [7.445, 2.252, 6.832], [4.239, 7.158, 12.364], [2.158, 2.069, 6.603], [5.415, 8.197, 11.926], [2.629, 6.923, 6.221], [1.178, 2.83, 13.821], [1.363, 6.406, 8.549], [2.556, 5.682, 10.904], [7.486, 5.762, 8.783], [6.693, 7.176, 8.67], [5.198, 10.013, 6.145], [8.227, 0.354, 9.978], [8.448, 8.192, 6.582], [7.737, 5.6, 10.37], [9.142, 7.858, 11.412], [10.499, 6.681, 6.181], [5.989, 3.708, 5.458], [3.212, 2.842, 10.783], [1.125, 7.876, 10.566], [3.377, 1.341, 7.398], [0.557, 9.622, 12.381], [1.363, 6.176, 6.921], [0.177, 0.632, 11.898], [5.959, 2.256, 6.209], [5.428, 9.664, 12.594], [1.162, 3.162, 7.284], [6.44, 9.789, 7.167], [8.807, 5.58, 12.683], [1.29, 6.316, 10.138], [9.224, 0.39, 11.241], [8.837, 1.728, 7.429], [5.156, 6.067, 6.089], [8.263, 9.516, 8.985], [6.666, 4.734, 7.829], [5.213, 7.354, 9.286], [10.424, 5.467, 12.476], [4.788, 8.552, 5.542], [5.005, 1.813, 12.324], [4.92, 5.978, 10.105], [4.737, 2.256, 7.309], [6.784, 0.556, 10.738], [1.644, 3.34, 8.84], [6.424, 5.077, 6.235], [6.068, 0.607, 12.188], [6.344, 8.928, 20.058], [2.741, 2.666, 13.376], [0.606, 4.19, 13.14], [8.926, 6.031, 8.099], [8.643, 1.626, 9.037], [3.774, 10.405, 6.815], [3.854, 2.95, 12.245], [8.1, 6.6, 11.624], [4.245, 7.67, 8.046], [7.83, 5.786, 5.734], [5.185, 8.554, 10.35], [1.404, 4.589, 6.598], [0.551, 6.924, 12.925], [0.198, 8.131, 11.868], [8.938, 6.659, 6.589], [8.978, 0.225, 6.817], [0.296, 1.585, 13.202], [2.813, 1.052, 8.896], [0.101, 5.429, 10.825], [2.129, 2.148, 9.854], [1.052, 1.34, 10.732], [4.041, 5.798, 11.472], [6.775, 7.348, 12.162], [8.029, 9.513, 7.374], [-0.427, 1.136, 19.183], [8.366, 1.47, 26.054], [3.118, 9.304, 24.953], [-0.381, 7.865, 26.478], [4.867, 1.468, 26.055], [3.176, 7.954, 20.446], [8.366, 6.72, 26.053], [3.957, 9.891, 20.337], [1.368, 8.187, 24.661], [6.616, 9.306, 24.956], [1.367, 6.716, 26.05], [0.482, 8.959, 17.612], [-0.386, 5.424, 26.42], [-0.383, 4.053, 24.952], [8.328, 5.004, 22.354], [6.612, 5.426, 26.426], [1.113, 0.102, 22.324], [5.634, 4.386, 20.738], [6.618, 2.619, 26.48], [-0.44, 9.327, 22.842], [4.867, 2.939, 24.665], [0.692, 6.272, 17.686], [6.618, 7.868, 26.481], [3.116, 7.865, 26.479], [6.616, 4.056, 24.954], [9.626, 8.557, 15.116], [8.615, 8.03, 21.86], [-0.449, 9.633, 19.356], [4.264, 6.144, 20.2], [1.367, 2.936, 24.659], [3.115, 2.616, 26.479], [4.962, 9.823, 22.171], [6.612, 0.177, 26.429], [8.355, 0.217, 24.469], [3.024, 9.834, 22.815], [8.637, 9.92, 20.817], [-0.381, 2.615, 26.478], [1.362, 0.212, 24.468], [1.23, 5.521, 22.321], [6.921, 9.35, 22.815], [-0.41, 0.615, 16.13], [2.748, 0.969, 19.66], [5.538, 9.198, 17.481], [2.539, 4.407, 17.784], [8.119, 2.306, 21.062], [-0.382, 9.303, 24.952], [8.366, 8.191, 24.665], [4.862, 0.216, 24.469], [-0.386, 0.174, 26.422], [3.117, 4.054, 24.952], [1.364, 5.462, 24.467], [4.257, 2.132, 19.855], [4.594, 7.78, 21.971], [4.867, 6.717, 26.054], [4.861, 5.465, 24.467], [5.018, 5.686, 22.257], [1.796, 7.207, 21.522], [7.145, 6.644, 21.992], [3.117, 0.174, 26.424], [8.716, 4.624, 20.43], [4.868, 8.19, 24.665], [3.181, 4.831, 22.684], [8.355, 5.466, 24.468], [6.137, 2.465, 20.272], [8.131, 0.652, 22.31], [8.367, 2.941, 24.665], [1.367, 1.467, 26.052], [-0.565, 5.662, 19.271], [3.117, 5.423, 26.423], [6.589, 0.928, 18.887], [6.525, 4.258, 22.919], [-0.355, 4.048, 22.786], [8.909, 3.184, 16.231], [4.618, 5.834, 17.637], [4.837, 0.389, 15.178], [5.978, 2.835, 15.392], [0.81, 4.743, 20.536], [-0.711, 6.548, 22.456], [9.984, 5.544, 15.242], [1.622, 1.767, 21.088], [-0.472, 1.377, 22.326], [7.092, 0.927, 13.457], [0.231, 9.504, 15.94], [-0.954, 7.609, 20.006], [0.418, 2.287, 17.222], [1.686, 9.51, 15.13], [7.301, 0.6, 16.332], [-0.346, 2.777, 20.614], [6.058, 1.036, 21.772], [2.41, 6.061, 17.414], [1.08, 2.873, 15.421], [6.282, 3.827, 18.521], [6.294, 1.212, 15.12], [1.328, 9.712, 20.391], [8.301, 9.269, 18.081], [2.014, 1.336, 17.895], [6.794, 6.487, 19.104], [5.553, 5.37, 19.013], [2.853, 7.475, 18.484], [2.663, 6.351, 15.792], [-0.13, 3.636, 18.572], [8.656, 4.892, 16.047], [7.249, 5.254, 15.213], [6.689, 9.71, 18.582], [8.627, 5.632, 17.654]]}, "run_times": ["melt and quench of 2 cells with the learned potential PET-MAD, 64 runs (177 atoms): 2,389 to 5,946 s each on 4 vCPUs (AMD EPYC, Intel Xeon).", "r²SCAN relaxation, 128 runs (177 atoms): 175 to 1,146 s each on 16 vCPUs (AMD EPYC, Intel Xeon).", "HSE06 single point, 2 runs (177 atoms): 829 to 1,433 s each on 16 vCPUs (AMD EPYC, Intel Xeon)."]}